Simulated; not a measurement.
{"material": "amorphous SiO₂/largely crystalline HfO₂ with an oxide layer of 50% Ga and 50% Po", "family": "dipole layers between amorphous silica and largely crystalline hafnia", "design": {"dopant": "Ga", "codopant": "Po", "share": 50}, "added_cations_1e14_per_cm2": {"Ga": 3.63, "Po": 3.63}, "method": "Learned potentials made this structure. NEP89 quenched the two films, and PET-MAD relaxed them, and then, with every mass set to 25 u, melted the middle of the stack at 5000 K, held it at 3200 K for 4.5 ps, cooled it to 1400 K in 9 ps and then to 100 K, and relaxed it. r²SCAN at 500 eV (PAW, Γ point, dipole correction) then relaxed it for up to 12 steps, towards 0.12 eV/Å. Atoms tagged 0 stayed where the potentials put them, and those tagged 2 moved as one body. The undoped stacks' and crystalline oxides' values were calculated beforehand in the DFT code, with the same PAW files. A threshold shift is the vacuum step of a blank, which is the same stack with a layer of HfO₂, less this stack's.", "check_against_measurements": "This method missed its check: for six elements, differences between mean shifts were 0.32 V off, where 0.25 was allowed and predicting no change gives 0.44. That supports a large change's direction, and not its size. The other quantities are unchecked. No measured shift was compared for Ga. No measured shift was compared for Po.", "limits": "There is no silicon channel, gate metal or fixed charge, and the layer was put at the interface by hand. The potentials have no explicit long-range electrostatics. PET-MAD's energies favour large dipoles more than r²SCAN's do, so it probably exaggerates differences between layers. The slab's free faces can set its gap. The melt's height is fixed by an assumed volume for each oxide, which the added thickness mostly repeats.", "note": "This is one small glass. Its step scatters from glass to glass by 0.6 to 1.2 V, depending on the layer, so only the mean of many is a prediction. A state's shares are as the DFT code divides it among the atoms, and another division would give other shares.", "zero_of_the_shifts": "The blank only adds HfO₂ to HfO₂, which should shift nothing, yet its vacuum step lies 0.26 ± 0.05 V from that of the stack with no layer, for an unknown cause. So the zero of these shifts is unsure by about that much, and those from the blank were mostly more negative than the measured ones.", "threshold_shift_of_all_cells_V": {"mean": -0.516, "standard_error": 0.066, "cells": 127, "mean_from_the_stack_with_no_layer": -0.252}, "r2SCAN": {"vacuum_step_hafnia_less_silica_eV": -2.47, "slab_gap_eV": 2.707, "highest_filled_state_shares": {"O": 0.95, "Si": 0.03, "Hf": 0.0, "Ga": 0.02, "Po": 0.0}, "lowest_empty_state_shares": {"O": 0.48, "Si": 0.02, "Hf": 0.03, "Ga": 0.01, "Po": 0.46}, "threshold_shift_V": 1.055, "largest_force_left_eV_per_angstrom": 0.525, "dopants": {"Ga": {"effective_coordination_number": 3.88, "oxygen_bond_angstrom": 1.838, "share_of_its_oxygens_on_Si": 0.56, "share_of_its_oxygens_on_Hf": 0.38}, "Po": {"effective_coordination_number": 3.7, "oxygen_bond_angstrom": 2.089, "share_of_its_oxygens_on_Si": 0.42, "share_of_its_oxygens_on_Hf": 0.42}}, "Si_O_Si_bridges": 41, "oxygens_on_one_Si": 14, "O_O_bonds": 0}, "structure_from_the_learned_potentials": {"cell_angstrom": [10.5, 10.5, 29.0], "elements": "O O O O O Si Si O Si Si Si O Si Si O O O Si O Si Si O O Si Si Si O O O O O Si O O O O O O O O Si O O O Si O O O O O O O O Si O O O Si Si O Si Si Si O Si O Si O O O O O Hf O O O Hf O Hf O O O O O O O Hf O O O Hf Hf O O O O Hf O O O O O O Hf Hf O Hf O Hf O O Hf O O Hf Hf O O Hf O Hf O Hf O Hf O Hf O O Hf O Hf O O Hf O O O O O O O Hf Hf O O O O O O Ga O O O Po Ga Ga O Po O Po O O Ga Po O", "tags": "1010110000001111001011010011000100110011101000010101110010110100101101102112222212121122122122212121111111122221112221122112111222121212212112111111111111111111111111", "positions_angstrom": [[8.629, 5.554, 12.393], [6.463, 9.793, 5.238], [0.728, 4.544, 12.641], [7.145, 3.904, 5.619], [2.466, 3.335, 10.306], [9.244, 0.742, 8.948], [5.062, 9.721, 6.076], [4.737, 3.018, 6.162], [2.286, 0.317, 6.156], [1.471, 7.931, 7.425], [6.609, 5.971, 8.511], [3.157, 4.156, 7.892], [2.096, 3.939, 13.386], [10.092, 5.204, 11.657], [1.271, 8.058, 9.026], [1.34, 3.906, 17.774], [5.326, 6.929, 8.137], [5.747, 4.28, 6.354], [0.398, 6.38, 16.159], [3.699, 2.698, 7.352], [1.534, 7.133, 10.316], [2.181, 2.325, 13.32], [3.79, 0.089, 5.52], [5.038, 4.017, 12.543], [8.681, 3.822, 6.187], [6.807, 9.943, 8.505], [9.614, 9.954, 9.831], [7.37, 7.663, 11.772], [4.597, 8.189, 5.966], [6.177, 4.528, 7.905], [0.676, 4.201, 8.531], [1.987, 0.984, 12.376], [8.748, 3.639, 7.807], [8.982, 10.395, 5.299], [7.926, 1.744, 15.119], [3.523, 4.53, 12.786], [1.889, 9.407, 6.867], [8.011, 6.479, 7.791], [9.768, 2.083, 9.658], [7.608, 0.824, 8.815], [2.176, 4.396, 9.16], [4.516, 2.015, 8.571], [5.25, 2.954, 11.375], [9.978, 0.842, 7.515], [9.97, 1.032, 5.899], [5.452, 10.163, 7.615], [8.366, 7.775, 5.476], [2.197, 10.076, 13.243], [2.732, 6.909, 7.172], [0.172, 6.557, 10.998], [0.962, 0.732, 5.292], [2.21, 8.058, 11.47], [0.429, 1.021, 11.956], [1.537, 8.66, 12.828], [9.45, 2.54, 5.54], [2.49, 1.681, 7.029], [9.053, 1.091, 17.871], [7.912, 9.303, 5.817], [5.496, 8.932, 14.21], [6.953, 5.78, 10.067], [9.066, 6.73, 6.531], [7.264, 6.071, 11.608], [4.341, 6.862, 6.827], [4.889, 5.607, 5.922], [6.819, 9.157, 11.543], [9.337, 5.275, 5.849], [9.788, 3.574, 9.067], [8.327, 6.346, 16.06], [0.046, 7.358, 6.861], [2.411, 5.875, 9.81], [9.46, 4.372, 10.432], [7.828, 9.237, 7.451], [9.628, 9.395, 22.222], [9.323, 5.88, 20.067], [4.104, 5.901, 20.102], [0.24, 0.645, 21.942], [6.959, 7.645, 23.313], [5.808, 2.395, 23.752], [4.368, 2.393, 22.232], [3.0, 9.387, 23.695], [9.4, 9.509, 19.906], [0.556, 5.896, 23.758], [5.704, 3.31, 13.922], [5.808, 5.898, 23.752], [6.564, 0.492, 17.754], [9.37, 2.337, 20.118], [6.96, 4.146, 23.318], [2.998, 5.89, 23.706], [4.108, 9.292, 20.165], [0.241, 4.143, 21.946], [9.625, 2.395, 22.225], [2.734, 7.589, 19.664], [2.963, 0.644, 21.747], [5.488, 4.143, 21.936], [2.999, 2.386, 23.711], [4.049, 7.76, 18.116], [9.626, 5.895, 22.221], [4.103, 2.537, 19.879], [0.556, 2.392, 23.762], [8.97, 9.406, 16.456], [6.636, 7.772, 14.432], [6.834, 2.288, 19.76], [4.067, 0.451, 18.268], [5.281, 2.226, 18.209], [0.043, 5.848, 18.301], [10.413, 8.826, 12.708], [0.219, 9.275, 18.223], [5.49, 7.641, 21.927], [4.371, 5.891, 22.232], [2.966, 7.631, 21.746], [8.247, 2.399, 23.69], [7.984, 7.63, 19.599], [9.307, 4.127, 18.177], [1.425, 7.578, 18.11], [1.708, 7.64, 23.331], [1.706, 4.14, 23.338], [8.216, 4.145, 21.733], [6.83, 5.907, 19.803], [5.351, 5.978, 18.314], [8.216, 0.649, 21.733], [6.957, 0.646, 23.316], [4.124, 2.644, 16.699], [2.608, 0.633, 19.619], [8.247, 9.396, 23.683], [2.687, 4.194, 19.61], [1.473, 5.792, 19.799], [7.985, 0.659, 19.618], [2.963, 4.133, 21.754], [0.557, 9.393, 23.759], [4.373, 9.392, 22.224], [5.233, 5.944, 16.234], [1.708, 0.641, 23.334], [1.595, 9.358, 19.799], [0.244, 7.646, 21.937], [7.836, 4.131, 19.596], [5.808, 9.395, 23.745], [8.248, 5.899, 23.685], [6.835, 9.459, 19.909], [8.218, 7.643, 21.73], [6.56, 7.717, 18.092], [4.11, 8.589, 14.898], [5.486, 0.645, 21.93], [0.066, 2.412, 18.477], [5.344, 9.336, 18.545], [1.646, 7.474, 13.966], [0.942, 8.985, 16.071], [5.99, 5.397, 12.418], [9.44, 7.566, 18.209], [7.914, 10.264, 12.092], [1.127, 0.665, 18.109], [2.866, 3.904, 16.496], [1.559, 2.437, 19.892], [3.162, 0.883, 11.281], [6.271, 4.096, 18.135], [2.424, 7.504, 15.869], [3.907, 2.192, 10.273], [7.952, 0.44, 16.44], [6.45, 9.285, 9.963], [6.724, 5.775, 14.973], [2.117, 4.411, 14.948], [9.684, 7.828, 15.232], [5.549, 9.33, 12.594], [3.555, 4.953, 17.907], [9.788, 10.172, 11.62], [6.645, 1.412, 13.597], [6.164, 10.317, 14.903]]}, "structure_after_r2SCAN": {"cell_angstrom": [10.5, 10.5, 29.0], "elements": "O O O O O Si Si O Si Si Si O Si Si O O O Si O Si Si O O Si Si Si O O O O O Si O O O O O O O O Si O O O Si O O O O O O O O Si O O O Si Si O Si Si Si O Si O Si O O O O O Hf O O O Hf O Hf O O O O O O O Hf O O O Hf Hf O O O O Hf O O O O O O Hf Hf O Hf O Hf O O Hf O O Hf Hf O O Hf O Hf O Hf O Hf O Hf O O Hf O Hf O O Hf O O O O O O O Hf Hf O O O O O O Ga O O O Po Ga Ga O Po O Po O O Ga Po O", "tags": "1010110000001111001011010011000100110011101000010101110010110100101101102112222212121122122122212121111111122221112221122112111222121212212112111111111111111111111111", "positions_angstrom": [[8.528, 5.606, 12.353], [6.463, 9.793, 5.238], [0.605, 4.616, 12.591], [7.145, 3.904, 5.619], [2.462, 3.413, 10.326], [9.238, 0.755, 8.94], [5.062, 9.721, 6.076], [4.737, 3.018, 6.162], [2.286, 0.317, 6.156], [1.471, 7.931, 7.425], [6.609, 5.971, 8.511], [3.157, 4.156, 7.892], [1.962, 4.033, 13.341], [9.982, 5.267, 11.6], [1.251, 8.106, 9.019], [1.298, 4.261, 17.728], [5.326, 6.929, 8.137], [5.747, 4.28, 6.354], [0.31, 6.656, 16.158], [3.699, 2.698, 7.352], [1.465, 7.166, 10.296], [2.068, 2.421, 13.269], [3.79, 0.089, 5.52], [4.883, 4.086, 12.538], [8.681, 3.822, 6.187], [6.807, 9.943, 8.505], [9.599, 9.978, 9.842], [7.108, 7.667, 11.977], [4.597, 8.189, 5.966], [6.177, 4.528, 7.905], [0.676, 4.201, 8.531], [1.785, 1.082, 12.342], [8.748, 3.639, 7.807], [8.982, 10.395, 5.299], [7.842, 1.798, 14.949], [3.391, 4.643, 12.774], [1.889, 9.407, 6.867], [8.011, 6.479, 7.791], [9.772, 2.094, 9.656], [7.594, 0.826, 8.848], [2.168, 4.432, 9.145], [4.516, 2.015, 8.571], [5.073, 2.866, 11.501], [9.978, 0.842, 7.515], [9.97, 1.032, 5.899], [5.452, 10.163, 7.615], [8.366, 7.775, 5.476], [2.03, 10.168, 13.189], [2.732, 6.909, 7.172], [0.069, 6.611, 10.932], [0.962, 0.732, 5.292], [2.126, 8.069, 11.48], [0.19, 1.132, 12.072], [1.418, 8.734, 12.778], [9.45, 2.54, 5.54], [2.49, 1.681, 7.029], [9.009, 1.492, 17.81], [7.912, 9.303, 5.817], [5.111, 9.504, 14.023], [6.986, 5.876, 10.049], [9.066, 6.73, 6.531], [7.151, 6.097, 11.597], [4.341, 6.862, 6.827], [4.889, 5.607, 5.922], [6.665, 9.175, 11.533], [9.337, 5.275, 5.849], [9.782, 3.58, 9.054], [8.189, 6.772, 15.77], [0.046, 7.358, 6.861], [2.353, 5.912, 9.808], [9.39, 4.387, 10.4], [7.828, 9.237, 7.451], [9.62, 9.725, 22.123], [9.3, 6.215, 19.985], [4.108, 6.234, 19.979], [0.232, 0.975, 21.843], [6.951, 7.974, 23.214], [5.8, 2.725, 23.653], [4.36, 2.723, 22.133], [2.992, 9.716, 23.595], [9.39, 9.839, 19.8], [0.548, 6.225, 23.659], [5.611, 3.487, 13.921], [5.8, 6.228, 23.653], [6.536, 0.775, 17.594], [9.344, 2.669, 20.036], [6.952, 4.476, 23.219], [2.99, 6.22, 23.607], [4.116, 9.584, 20.062], [0.233, 4.473, 21.846], [9.617, 2.725, 22.126], [2.732, 7.91, 19.574], [2.954, 0.973, 21.648], [5.48, 4.473, 21.837], [2.991, 2.715, 23.612], [3.985, 8.128, 17.952], [9.618, 6.225, 22.122], [4.085, 2.868, 19.776], [0.548, 2.722, 23.663], [9.091, 9.77, 16.414], [6.462, 8.738, 14.674], [6.798, 2.588, 19.648], [4.045, 0.771, 18.195], [5.26, 2.528, 18.102], [0.021, 6.156, 18.272], [10.291, 8.876, 12.652], [0.217, 9.578, 18.138], [5.481, 7.971, 21.828], [4.363, 6.221, 22.132], [2.958, 7.961, 21.647], [8.239, 2.729, 23.591], [7.953, 7.951, 19.503], [9.257, 4.459, 18.101], [1.388, 7.854, 18.066], [1.7, 7.97, 23.232], [1.698, 4.47, 23.239], [8.208, 4.475, 21.634], [6.811, 6.227, 19.694], [5.329, 6.292, 18.187], [8.208, 0.979, 21.634], [6.948, 0.976, 23.216], [4.02, 2.974, 16.688], [2.577, 0.974, 19.53], [8.239, 9.726, 23.584], [2.686, 4.526, 19.513], [1.467, 6.097, 19.767], [7.97, 0.978, 19.548], [2.955, 4.463, 21.655], [0.549, 9.723, 23.66], [4.365, 9.721, 22.125], [5.182, 6.366, 16.1], [1.7, 0.971, 23.234], [1.603, 9.681, 19.701], [0.236, 7.976, 21.838], [7.79, 4.444, 19.505], [5.8, 9.725, 23.646], [8.24, 6.229, 23.586], [6.818, 9.789, 19.798], [8.21, 7.973, 21.631], [6.526, 8.027, 17.997], [3.86, 8.826, 14.741], [5.478, 0.975, 21.831], [0.042, 2.752, 18.411], [5.323, 9.658, 18.435], [1.488, 7.632, 13.999], [1.043, 9.275, 16.058], [5.837, 5.402, 12.258], [9.39, 7.871, 18.103], [7.758, 10.256, 12.093], [1.079, 0.995, 18.045], [2.779, 4.22, 16.429], [1.538, 2.78, 19.814], [2.876, 0.911, 11.174], [6.213, 4.418, 18.047], [2.394, 7.737, 15.861], [3.79, 2.162, 10.239], [8.035, 0.768, 16.413], [6.462, 9.206, 9.928], [6.509, 6.682, 14.703], [1.942, 4.547, 14.889], [9.736, 8.141, 15.189], [5.286, 9.435, 12.385], [3.478, 5.362, 17.766], [9.614, 10.255, 11.622], [6.598, 1.773, 13.38], [5.292, 11.107, 14.416]]}, "run_times": ["melt and quench of 2 cells with the learned potential PET-MAD, 64 runs (166 atoms): 2,006 to 6,921 s each on 4 vCPUs (AMD EPYC, Intel Xeon).", "r²SCAN relaxation, 128 runs (166 atoms): 451 to 1,874 s each on 16 vCPUs (AMD EPYC, Intel Xeon).", "HSE06 single point, 4 runs (166 atoms): 658 to 1,834 s each on 16 vCPUs (AMD EPYC, Intel Xeon)."]}